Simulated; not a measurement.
{"formula": "V2MnB2", "space_group": "Immm", "property": "electric field gradients and quadrupole couplings", "method": {"name": "r²SCAN", "program": "dft", "known_error": "In our tests on 74 crystals, none a known magnet or with a U, 83 quadrupole couplings lay typically 10% from the measured ones, but small ones can be far off, and in four salts with nearly degenerate d orbitals Fe's Mössbauer splittings were mostly 1.6 to 3 times too large."}, "notes": ["The gradients are for atoms at rest. Vzz is the tensor's principal value of largest size. A coupling is the size of eQVzz/h, for the isotope's tabulated quadrupole moment Q (Stone, IAEA, INDC(NDS)-0833, 2021).", "The gradients are those of the magnetic state, whose order, uneven filling of the orbitals or slight distortion can give a site a gradient or an asymmetry that the structure's symmetry forbids. Where it makes a site's atoms differ, the largest is given. An NQR line leaves out the hyperfine field of that order, which would split it.", "The remaining notes are on the crystal's structure and ground state.", "r²SCAN can give a metal moments that are too large, or that the real one lacks, and can choose the wrong order."], "caution": "Some of these results are doubtful; see the notes after them.", "structure": {"cell": {"a": 3.086, "b": 4.574, "c": 6.766}, "sites": [["V", "4i", 0, 0, 0.2907], ["Mn", "2b", 0, 0.5, 0.5], ["B", "4g", 0, 0.3099, 0]], "relaxed_in": "r²SCAN", "starting_structure": "a guess, made by putting other elements into a known structure and scaling its cell"}, "values": {"sites": {"V": {"Vzz_1e21_V_per_m2": -1.21, "asymmetry": 0.87, "isotope": "51V", "quadrupole_coupling_size_MHz": 1.52, "highest_NQR_line_MHz": 0.299}, "Mn": {"Vzz_1e21_V_per_m2": -1.39, "asymmetry": 0.35, "isotope": "55Mn", "quadrupole_coupling_size_MHz": 11.1, "highest_NQR_line_MHz": 3.25}, "B": {"Vzz_1e21_V_per_m2": 0.21, "asymmetry": 0.58, "Vzz_axis": "along c", "isotope": "11B", "quadrupole_coupling_size_MHz": 0.21, "highest_NQR_line_MHz": 0.111}}}, "ground_state": {"method": "r²SCAN", "program": "dft", "energy_above_hull_meV_per_atom": 118, "magnetic_order": "antiferromagnetic"}, "notes_on_the_results": {"notes": ["By Löwdin's projections, B's p orbital along the axis of Vzz holds 0.98 electrons, and the two across it 0.93 each on average. These counts move charge from anions to cations, so they compare only between sites with like neighbours, and to about 0.03 electron. In our tests an imbalance of under 0.2 electron followed the gradient poorly.", "At V and Mn, a coarser mesh of k-points may change the gradient by up to a quarter, or by 0.04 × 10²¹ V/m² where it is small.", "Where the asymmetry is near 1, Vzz's sign and axis say little.", "The remaining notes are on the crystal's structure and ground state.", "Another structure of this formula, one from Alexandria in space group P4/mbm, lies 71 meV per atom below the crystal."]}, "run_times": {"this_property": ["r²SCAN single point with electric field gradients, 2 runs (10 atoms, spin-polarised): 28 s (1,960 k-points) and 56 s (4,104 k-points) on 16 vCPUs (AMD EPYC).", "r²SCAN single point (10 atoms, 936 k-points, spin-polarised): 21 s on 16 vCPUs (AMD EPYC).", "Together these used 28 vCPU-minutes."]}}